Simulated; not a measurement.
{"formula": "Ni14GaAl", "space_group": "P4/mmm", "property": "electric field gradients and quadrupole couplings", "method": {"name": "r²SCAN", "program": "our DFT code", "known_error": "In our tests on 74 crystals, none a known magnet or with a U, 83 quadrupole couplings lay typically 10% from the measured ones, but small ones can be far off, and in four salts with nearly degenerate d orbitals Fe's Mössbauer splittings were mostly 1.6 to 3 times too large."}, "notes": ["The gradients are for atoms at rest. Vzz is the tensor's principal value of largest size. A coupling is the size of eQVzz/h, for the isotope's tabulated quadrupole moment Q (Stone, IAEA, INDC(NDS)-0833, 2021). A site's number counts its element's sites in the structure's order.", "The gradients are those of the magnetic state, whose order, uneven filling of the orbitals or slight distortion can give a site a gradient or an asymmetry that the structure's symmetry forbids. Where it makes a site's atoms differ, the largest is given. An NQR line leaves out the hyperfine field of that order, which would split it.", "The remaining notes are on the crystal's structure and ground state.", "r²SCAN can give a metal moments that are too large, or that the real one lacks, and can choose the wrong order."], "caution": "Some of these results are doubtful; see the notes after them.", "values": {"sites": {"Ni1": {"Vzz_1e21_V_per_m2": 1.87, "asymmetry": 0.0, "isotope": "61Ni", "quadrupole_coupling_size_MHz": 7.32, "highest_NQR_line_MHz": 3.66}, "Ni2": {"Vzz_1e21_V_per_m2": 2.14, "asymmetry": 0.0, "isotope": "61Ni", "quadrupole_coupling_size_MHz": 8.4, "highest_NQR_line_MHz": 4.2}, "Ni3": {"Vzz_1e21_V_per_m2": -1.07, "asymmetry": 0.1, "isotope": "61Ni", "quadrupole_coupling_size_MHz": 4.18, "highest_NQR_line_MHz": 2.09}, "Ni4": {"Vzz_1e21_V_per_m2": 1.04, "asymmetry": 0.11, "isotope": "61Ni", "quadrupole_coupling_size_MHz": 4.09, "highest_NQR_line_MHz": 2.05}, "Ni5": {"Vzz_1e21_V_per_m2": -0.27, "asymmetry": 0.32, "isotope": "61Ni", "quadrupole_coupling_size_MHz": 1.08, "highest_NQR_line_MHz": 0.547}, "Ga": {"Vzz_1e21_V_per_m2": -0.21, "asymmetry": 0.0, "isotope": "69Ga", "quadrupole_coupling_size_MHz": 0.875, "highest_NQR_line_MHz": 0.437}, "Al": {"Vzz_1e21_V_per_m2": -0.14, "asymmetry": 0.0, "Vzz_axis": "along c", "isotope": "27Al", "quadrupole_coupling_size_MHz": 0.48, "highest_NQR_line_MHz": 0.144}}}, "structure": {"cell": {"a": 4.963, "c": 7.013}, "sites": [["Ni", "1a", 0, 0, 0], ["Ni", "1c", 0.5, 0.5, 0], ["Ni", "2e", 0, 0.5, 0.5], ["Ni", "2f", 0, 0.5, 0], ["Ni", "8r", 0.2504, 0.2504, 0.2446], ["Ga", "1b", 0, 0, 0.5], ["Al", "1d", 0.5, 0.5, 0.5]], "relaxed_in": "r²SCAN", "starting_structure": "a calculated one from the Alexandria database"}, "ground_state": {"method": "r²SCAN", "program": "our DFT code", "energy_above_hull_meV_per_atom": 23, "magnetic_order": "ferromagnetic"}, "notes_on_the_results": {"notes": ["At Al, a coarser mesh of k-points changes the gradient by 7%.", "By Löwdin's projections, Al's p orbital along the axis of Vzz holds 0.92 electrons, and the two across it 0.86 each on average. These counts move charge from anions to cations, so they compare only between sites with like neighbours, and to about 0.03 electron. In our tests an imbalance of under 0.2 electron followed the gradient poorly.", "The gradient at Ni1, Ni2, Ni3, Ni4 and Ni5 is less sure than the known error says. In our repeats of gradients over 0.3 × 10²¹ V/m² that passed our other checks, our DFT code's and VASP's sizes differed by over a quarter at 17 of 48 sites of Ni and 12 of 44 of Ir, against 4% of all others.", "At Ni1, Ni2, Ni3, Ni4, Ni5 and Ga, a coarser mesh of k-points may change the gradient by up to a quarter, or by 0.04 × 10²¹ V/m² where it is small."]}, "run_times": {"this_property": ["Our DFT code, r²SCAN single point with electric field gradients, 2 runs (16 atoms, spin-polarised): 1.8 min (490 k-points) and 2.7 min (1,134 k-points) on 16 vCPUs (Intel Xeon).", "Our DFT code, r²SCAN single point (16 atoms, 1,210 k-points, spin-polarised): 95 s on 16 vCPUs (AMD EPYC).", "Together these used 96 vCPU-minutes."]}}